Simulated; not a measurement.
{"material": "amorphous SiO₂/largely crystalline HfO₂ with an oxide layer of 50% Ga and 50% Mo", "family": "dipole layers between amorphous silica and largely crystalline hafnia", "design": {"dopant": "Ga", "codopant": "Mo", "share": 50}, "added_cations_1e14_per_cm2": {"Ga": 3.63, "Mo": 3.63}, "method": "Learned potentials made this structure. NEP89 quenched the two films, and PET-MAD relaxed them, and then, with every mass set to 25 u, melted the middle of the stack at 5000 K, held it at 3200 K for 4.5 ps, cooled it to 1400 K in 9 ps and then to 100 K, and relaxed it. r²SCAN at 500 eV (PAW, Γ point, dipole correction) then relaxed it for up to 12 steps, towards 0.12 eV/Å. Atoms tagged 0 stayed where the potentials put them, and those tagged 2 moved as one body. The undoped stacks' and crystalline oxides' values were calculated beforehand in the DFT code, with the same PAW files. A threshold shift is the vacuum step of a blank, which is the same stack with a layer of HfO₂, less this stack's.", "check_against_measurements": "This method missed its check: for six elements, differences between mean shifts were 0.32 V off, where 0.25 was allowed and predicting no change gives 0.44. That supports a large change's direction, and not its size. The other quantities are unchecked. No measured shift was compared for Ga. No measured shift was compared for Mo.", "limits": "There is no silicon channel, gate metal or fixed charge, and the layer was put at the interface by hand. The potentials have no explicit long-range electrostatics. PET-MAD's energies favour large dipoles more than r²SCAN's do, so it probably exaggerates differences between layers. The slab's free faces can set its gap. The melt's height is fixed by an assumed volume for each oxide, which the added thickness mostly repeats.", "note": "This is one small glass. Its step scatters from glass to glass by 0.6 to 1.2 V, depending on the layer, so only the mean of many is a prediction. A state's shares are as the DFT code divides it among the atoms, and another division would give other shares.", "zero_of_the_shifts": "The blank only adds HfO₂ to HfO₂, which should shift nothing, yet its vacuum step lies 0.26 ± 0.05 V from that of the stack with no layer, for an unknown cause. So the zero of these shifts is unsure by about that much, and those from the blank were mostly more negative than the measured ones.", "threshold_shift_of_all_cells_V": {"mean": -0.004, "standard_error": 0.075, "cells": 128, "mean_from_the_stack_with_no_layer": 0.261}, "r2SCAN": {"vacuum_step_hafnia_less_silica_eV": 0.345, "slab_gap_eV": 1.609, "highest_filled_state_shares": {"O": 0.94, "Si": 0.0, "Hf": 0.06, "Ga": 0.0, "Mo": 0.0}, "lowest_empty_state_shares": {"O": 0.4, "Si": 0.02, "Hf": 0.0, "Ga": 0.01, "Mo": 0.56}, "threshold_shift_V": -0.799, "largest_force_left_eV_per_angstrom": 0.086, "dopants": {"Ga": {"effective_coordination_number": 4.16, "oxygen_bond_angstrom": 1.87, "share_of_its_oxygens_on_Si": 0.41, "share_of_its_oxygens_on_Hf": 0.35}, "Mo": {"effective_coordination_number": 4.22, "oxygen_bond_angstrom": 1.81, "share_of_its_oxygens_on_Si": 0.17, "share_of_its_oxygens_on_Hf": 0.39}}, "Si_O_Si_bridges": 41, "oxygens_on_one_Si": 14, "O_O_bonds": 0}, "structure_from_the_learned_potentials": {"cell_angstrom": [10.5, 10.5, 30.0], "elements": "O O Si Si Si O O O Si O O Si O O Si O Si O Si Si O O O O O Si O Si O O O O Si O Si Si O O Si O O O O Si O O O O O O Si O O Si O O O O O O Si O Si O Si Si O O O Si Si O O O O O O O Hf O O Hf O Hf O Hf Hf O Hf O Hf Hf O O Hf O O O Hf O O O O O O Hf O O Hf O O Hf O O Hf O Hf O Hf O Hf Hf Hf O Hf O Hf O O O Hf O O O O O O O O O Hf O O Hf Ga O O O O Mo O O Ga Ga O O O O O O Mo O O O Ga O Mo O Mo O", "tags": "11100011100110011011101000011110000000100010011110101111001111101011100022111121112122111221121122212221122111211111211112212211121212112211111211111111111111111111111111", "positions_angstrom": [[2.701, 9.165, 9.767], [9.386, 0.47, 10.865], [0.644, 6.579, 11.015], [5.177, 0.056, 6.933], [10.236, 8.836, 7.319], [8.065, 0.122, 8.632], [3.278, 6.153, 15.467], [1.963, 1.697, 14.239], [4.444, 9.752, 13.443], [1.141, 4.42, 7.712], [4.697, 5.555, 5.752], [3.526, 1.825, 14.674], [5.787, 9.21, 12.738], [2.021, 5.082, 5.347], [1.091, 3.98, 6.146], [8.799, 4.161, 10.789], [3.036, 8.375, 11.187], [6.965, 6.523, 6.895], [8.988, 9.936, 9.716], [4.775, 4.197, 9.427], [1.054, 6.288, 9.483], [5.476, 10.496, 8.496], [7.993, 6.831, 9.249], [4.266, 1.364, 6.534], [8.49, 2.088, 6.903], [3.159, 6.142, 5.878], [2.283, 10.496, 5.562], [5.322, 1.093, 9.737], [0.748, 5.172, 11.867], [1.338, 0.813, 10.524], [5.317, 4.905, 10.768], [9.384, 10.019, 6.523], [2.674, 8.983, 6.076], [4.204, 9.258, 6.653], [2.622, 1.268, 6.546], [8.585, 3.684, 6.559], [8.774, 4.814, 7.74], [2.877, 6.382, 7.465], [2.524, 0.296, 9.581], [6.706, 0.15, 6.326], [2.934, 7.616, 5.194], [1.292, 8.655, 6.907], [0.484, 10.494, 12.974], [8.154, 0.487, 7.054], [1.854, 2.555, 5.967], [8.025, 8.959, 10.694], [3.176, 4.571, 9.34], [3.245, 9.396, 12.405], [5.22, 2.651, 9.352], [9.471, 7.399, 7.126], [6.132, 4.401, 17.35], [7.084, 4.106, 5.968], [6.87, 6.792, 11.644], [0.239, 0.853, 11.651], [6.492, 0.925, 10.803], [4.246, 7.29, 11.063], [10.009, 3.853, 5.713], [5.543, 4.683, 8.116], [1.652, 7.633, 11.618], [9.593, 6.989, 11.285], [8.088, 7.282, 10.763], [3.971, 3.337, 14.62], [0.689, 0.741, 14.436], [2.164, 1.002, 8.106], [5.315, 6.215, 11.735], [2.068, 5.464, 8.528], [0.033, 2.409, 12.124], [3.836, 0.852, 10.313], [4.417, 0.88, 13.67], [8.352, 6.4, 7.758], [6.032, 5.204, 6.642], [10.206, 9.215, 8.899], [9.358, 3.293, 23.162], [1.852, 10.153, 22.543], [9.68, 1.672, 21.224], [6.316, 4.686, 15.72], [9.057, 8.561, 17.692], [1.417, 0.002, 18.62], [3.294, 8.554, 22.991], [0.425, 4.533, 15.468], [7.595, 4.464, 21.189], [8.671, 6.582, 17.725], [9.936, 8.637, 24.806], [5.89, 3.608, 22.065], [1.882, 1.558, 24.468], [3.063, 1.517, 22.805], [4.949, 9.863, 16.576], [5.037, 5.58, 22.026], [8.448, 2.051, 18.323], [4.111, 3.335, 22.957], [8.669, 1.374, 22.957], [0.437, 10.499, 20.752], [6.984, 0.973, 19.294], [6.793, 4.709, 23.702], [5.941, 10.256, 21.948], [3.3, 2.724, 18.769], [9.748, 6.987, 22.92], [7.195, 7.7, 24.733], [5.92, 6.573, 23.781], [3.56, 8.241, 17.302], [9.863, 10.128, 22.666], [1.487, 3.509, 22.668], [1.963, 8.605, 24.621], [6.872, 1.918, 22.287], [2.42, 4.955, 20.863], [0.609, 6.88, 24.381], [1.706, 6.769, 22.683], [1.748, 1.64, 21.001], [4.091, 8.362, 19.343], [2.965, 8.237, 21.002], [1.875, 4.984, 24.691], [5.102, 1.82, 19.299], [6.555, 0.325, 15.677], [4.144, 0.189, 18.388], [7.596, 9.373, 19.269], [7.829, 9.388, 21.216], [8.702, 5.197, 22.922], [6.171, 8.895, 17.749], [0.377, 3.259, 20.898], [8.931, 3.528, 16.758], [1.103, 6.764, 20.684], [3.006, 5.13, 22.982], [0.494, 3.342, 24.362], [4.848, 6.536, 19.519], [8.365, 8.496, 23.328], [9.878, 1.376, 24.649], [10.367, 9.98, 17.417], [10.27, 5.203, 21.175], [5.587, 9.348, 20.148], [7.362, 10.29, 23.325], [3.552, 4.779, 19.178], [9.899, 5.167, 24.702], [10.094, 3.033, 19.022], [5.379, 8.345, 22.544], [7.413, 6.808, 22.267], [0.278, 8.507, 20.395], [3.924, 6.72, 24.043], [4.29, 10.478, 23.229], [5.236, 3.831, 20.073], [10.258, 5.53, 18.168], [6.604, 6.056, 20.429], [4.655, 1.352, 21.15], [2.362, 6.785, 18.947], [0.67, 10.226, 24.255], [2.567, 1.287, 17.806], [4.313, 9.054, 14.88], [9.399, 0.215, 19.139], [8.839, 4.522, 13.513], [8.5, 6.221, 15.846], [8.007, 1.115, 14.923], [4.613, 4.854, 17.455], [7.823, 7.326, 19.541], [8.173, 4.537, 15.285], [4.635, 4.985, 14.78], [0.999, 7.527, 16.495], [8.829, 0.791, 16.776], [7.117, 5.293, 18.296], [5.016, 5.845, 13.241], [1.15, 2.38, 17.023], [9.84, 1.631, 14.642], [2.454, 6.773, 16.923], [2.091, 4.876, 17.518], [6.456, 2.845, 17.768], [7.384, 2.67, 14.574], [7.015, 10.2, 11.964], [8.071, 0.183, 13.385], [0.366, 4.009, 17.076], [3.635, 1.128, 16.171], [9.804, 4.063, 12.123], [0.77, 10.2, 15.647]]}, "structure_after_r2SCAN": {"cell_angstrom": [10.5, 10.5, 30.0], "elements": "O O Si Si Si O O O Si O O Si O O Si O Si O Si Si O O O O O Si O Si O O O O Si O Si Si O O Si O O O O Si O O O O O O Si O O Si O O O O O O Si O Si O Si Si O O O Si Si O O O O O O O Hf O O Hf O Hf O Hf Hf O Hf O Hf Hf O O Hf O O O Hf O O O O O O Hf O O Hf O O Hf O O Hf O Hf O Hf O Hf Hf Hf O Hf O Hf O O O Hf O O O O O O O O O Hf O O Hf Ga O O O O Mo O O Ga Ga O O O O O O Mo O O O Ga O Mo O Mo O", "tags": "11100011100110011011101000011110000000100010011110101111001111101011100022111121112122111221121122212221122111211111211112212211121212112211111211111111111111111111111111", "positions_angstrom": [[2.67, 9.192, 9.786], [9.403, 0.468, 10.862], [0.64, 6.594, 11.023], [5.177, 0.056, 6.933], [10.236, 8.836, 7.319], [8.065, 0.122, 8.632], [3.278, 6.215, 15.467], [1.955, 1.811, 14.238], [4.432, 9.812, 13.448], [1.141, 4.42, 7.712], [4.697, 5.555, 5.752], [3.523, 1.894, 14.672], [5.764, 9.273, 12.715], [2.021, 5.082, 5.347], [1.091, 3.98, 6.146], [8.744, 4.276, 10.821], [3.024, 8.403, 11.207], [6.965, 6.523, 6.895], [8.989, 9.939, 9.721], [4.775, 4.205, 9.433], [1.063, 6.289, 9.49], [5.476, 10.496, 8.496], [7.99, 6.848, 9.239], [4.266, 1.364, 6.534], [8.49, 2.088, 6.903], [3.159, 6.142, 5.878], [2.283, 10.496, 5.562], [5.328, 1.099, 9.742], [0.735, 5.194, 11.878], [1.342, 0.886, 10.526], [5.305, 4.936, 10.761], [9.384, 10.019, 6.523], [2.674, 8.983, 6.076], [4.204, 9.258, 6.653], [2.622, 1.268, 6.546], [8.585, 3.684, 6.559], [8.774, 4.814, 7.74], [2.877, 6.382, 7.465], [2.515, 0.321, 9.6], [6.706, 0.15, 6.326], [2.934, 7.616, 5.194], [1.292, 8.655, 6.907], [0.505, 10.58, 12.984], [8.154, 0.487, 7.054], [1.854, 2.555, 5.967], [8.017, 8.974, 10.689], [3.174, 4.566, 9.327], [3.232, 9.427, 12.416], [5.212, 2.657, 9.356], [9.471, 7.399, 7.126], [6.131, 4.492, 17.362], [7.084, 4.106, 5.968], [6.858, 6.816, 11.629], [0.236, 0.909, 11.654], [6.509, 0.933, 10.792], [4.235, 7.322, 11.058], [10.009, 3.853, 5.713], [5.543, 4.683, 8.116], [1.638, 7.656, 11.626], [9.59, 7.017, 11.257], [8.077, 7.305, 10.755], [4.007, 3.397, 14.616], [0.688, 0.846, 14.444], [2.164, 1.002, 8.106], [5.302, 6.246, 11.735], [2.068, 5.464, 8.528], [-0.029, 2.468, 12.074], [3.845, 0.854, 10.31], [4.381, 0.94, 13.645], [8.352, 6.4, 7.758], [6.032, 5.204, 6.642], [10.206, 9.215, 8.899], [9.386, 3.374, 23.182], [1.88, 10.234, 22.564], [9.689, 1.758, 21.233], [6.319, 4.769, 15.731], [9.094, 8.643, 17.712], [1.46, 0.065, 18.62], [3.322, 8.634, 23.012], [0.384, 4.607, 15.509], [7.614, 4.551, 21.203], [8.665, 6.676, 17.742], [9.964, 8.718, 24.827], [5.919, 3.684, 22.096], [1.91, 1.639, 24.488], [3.091, 1.598, 22.826], [4.961, 9.928, 16.588], [5.065, 5.666, 22.044], [8.463, 2.143, 18.332], [4.139, 3.416, 22.978], [8.697, 1.455, 22.978], [0.454, 10.583, 20.791], [7.01, 1.076, 19.322], [6.821, 4.79, 23.723], [5.969, 10.34, 21.977], [3.337, 2.807, 18.766], [9.776, 7.068, 22.941], [7.223, 7.781, 24.753], [5.948, 6.654, 23.802], [3.619, 8.294, 17.313], [9.891, 10.209, 22.687], [1.515, 3.59, 22.689], [1.991, 8.686, 24.642], [6.898, 2.002, 22.328], [2.441, 5.053, 20.873], [0.637, 6.96, 24.402], [1.734, 6.85, 22.703], [1.759, 1.721, 21.014], [4.116, 8.448, 19.367], [2.994, 8.312, 21.017], [1.903, 5.065, 24.711], [5.131, 1.9, 19.324], [6.537, 0.398, 15.639], [4.179, 0.271, 18.389], [7.629, 9.459, 19.287], [7.871, 9.498, 21.227], [8.73, 5.278, 22.943], [6.218, 9.002, 17.744], [0.383, 3.34, 20.935], [8.916, 3.607, 16.792], [1.126, 6.845, 20.707], [3.034, 5.21, 23.003], [0.522, 3.422, 24.383], [4.87, 6.623, 19.535], [8.393, 8.577, 23.348], [9.906, 1.457, 24.67], [10.397, 10.064, 17.435], [10.298, 5.286, 21.208], [5.617, 9.418, 20.172], [7.39, 10.371, 23.346], [3.582, 4.85, 19.21], [9.927, 5.248, 24.723], [10.11, 3.14, 19.031], [5.407, 8.426, 22.565], [7.439, 6.9, 22.284], [0.308, 8.592, 20.407], [3.952, 6.801, 24.064], [4.318, 10.558, 23.25], [5.252, 3.906, 20.1], [10.255, 5.635, 18.184], [6.616, 6.151, 20.47], [4.685, 1.444, 21.175], [2.385, 6.871, 18.946], [0.698, 10.307, 24.276], [2.586, 1.373, 17.819], [4.319, 9.118, 14.883], [9.429, 0.326, 19.124], [8.826, 4.596, 13.541], [8.502, 6.314, 15.858], [8.011, 1.187, 14.939], [4.614, 4.961, 17.464], [7.827, 7.42, 19.558], [8.186, 4.618, 15.334], [4.638, 5.053, 14.81], [1.048, 7.633, 16.519], [8.822, 0.869, 16.766], [7.114, 5.384, 18.303], [5.004, 5.88, 13.238], [1.168, 2.466, 17.06], [9.837, 1.73, 14.621], [2.487, 6.848, 16.944], [2.095, 4.955, 17.55], [6.441, 2.934, 17.779], [7.385, 2.74, 14.594], [7.033, 10.248, 12.003], [8.094, 0.24, 13.392], [0.384, 4.104, 17.127], [3.631, 1.186, 16.159], [9.761, 4.124, 12.143], [0.769, 10.306, 15.652]]}, "run_times": ["melt and quench of 2 cells with the learned potential PET-MAD, 64 runs (170 atoms): 2,516 to 6,238 s each on 4 vCPUs (AMD EPYC, Intel Xeon).", "r²SCAN relaxation, 128 runs (170 atoms): 104 to 777 s each on 16 vCPUs (AMD EPYC, Intel Xeon).", "HSE06 single point, 4 runs (170 atoms): 717 to 987 s each on 16 vCPUs (AMD EPYC, Intel Xeon)."]}